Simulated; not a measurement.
{"formula": "Sr2AuN", "space_group": "R-3m", "property": "phonon spectrum", "method": {"name": "harmonic phonons by finite displacements in r²SCAN", "program": "The DFT code for the forces and phonopy 4.13 for the interpolation, with our own scripts for the force constants and sums", "known_error": "In our tests of r²SCAN on insulators without moments, the highest optical frequency at Γ, without any longitudinal shift, was typically 1.3% from the measured one (91 crystals) and the entropy at 298 K 1.2% (62), with nine in ten within about 6 and 4%, but one soft polar mode was 30% too low."}, "notes": ["The force constants are from frozen waves at 8 distinct wavevectors, on a superlattice that is at least 15 Å across.", "The LO–TO splitting is from Born charges and ε∞ found by perturbation theory with r²SCAN.", "The optical frequencies at Γ are without the shift of the longitudinal modes.", "The sums over the modes are given whether or not the crystal survives to each temperature, and leave out anharmonicity and thermal expansion.", "An instability between the calculated wavevectors could be missed, as could a weak one to a uniform strain.", "The Debye temperature is that of a Debye spectrum with the same mean frequency, and can lie far from the usual one, which rests on the sound waves.", "The dispersion's lines are in the reciprocal axes of the conventional cell, and run from Γ up to the wave that doubles the primitive cell. A point with * is interpolated, which is least sure for the lowest branches, and can make a real mode imaginary. At ζ = 0 the longitudinal modes have their shift for that direction.", "Wavevectors q are in the reciprocal axes of the conventional cell.", "The values leave out spin–orbit coupling.", "The remaining notes are on the crystal's structure and ground state.", "With spin–orbit coupling a gap in r²SCAN is usually too narrow, so it needn't be nearer the real one than the gap without."], "caution": "The crystal's structure or ground state is in some doubt; see the notes after the results.", "structure": {"cell": {"a": 3.877, "c": 22.318}, "sites": [["Sr", "6c", 0, 0, 0.2273], ["Au", "3a", 0, 0, 0], ["N", "3b", 0, 0, 0.5]], "relaxed_in": "r²SCAN", "starting_structure": "a calculated one from the Alexandria database"}, "values": {"has_imaginary_modes": false, "highest_frequency_cm-1": 428, "optical_frequencies_at_gamma_cm-1": [62, 62, 94, 110, 110, 194, 257, 257, 365], "highest_longitudinal_frequency_at_gamma_cm-1": 426, "frequencies_at_zone_boundary_cm-1": {"q = (1/2, 0, 1/2)": [13, 32, 65, 102, 115, 119, 123, 169, 177, 261, 264, 410], "q = (0, 1/2, 1)": [16, 35, 62, 101, 116, 116, 120, 166, 187, 260, 261, 403], "q = (0, 0, 3/2)": [40, 40, 46, 46, 64, 83, 110, 110, 189, 261, 261, 428]}, "dispersion_cm-1": {"(ζ, 0, 0)": {"ζ = 0": [0, 0, 0, 62, 64, 94, 110, 110, 194, 257, 353, 365], "ζ = 3/8*": [24, 34, 63, 95, 99, 116, 132, 160, 173, 260, 286, 405], "ζ = 3/4": [13, 32, 57, 80, 89, 110, 114, 147, 173, 260, 338, 372], "ζ = 9/8*": [28, 38, 54, 56, 74, 86, 112, 124, 182, 259, 315, 397], "ζ = 3/2": [16, 35, 62, 101, 116, 116, 120, 166, 187, 260, 261, 403]}, "(ζ, ζ, 0)": {"ζ = 0": [0, 0, 0, 62, 64, 94, 110, 110, 194, 257, 353, 365], "ζ = 1/6*": [31, 33, 57, 86, 93, 117, 125, 144, 172, 265, 323, 386], "ζ = 1/4": [26, 30, 64, 103, 113, 124, 143, 157, 170, 263, 310, 382], "ζ = 1/3*": [26, 28, 63, 114, 119, 122, 158, 159, 165, 250, 351, 351], "ζ = 1/2": [16, 35, 62, 101, 116, 116, 120, 166, 187, 260, 261, 403]}, "(0, 0, ζ)": {"ζ = 0": [0, 0, 0, 62, 62, 100, 110, 110, 194, 257, 257, 426], "ζ = 3/8*": [12, 12, 20, 61, 61, 99, 110, 110, 193, 258, 258, 426], "ζ = 3/4*": [23, 23, 39, 57, 57, 95, 110, 110, 192, 259, 259, 427], "ζ = 9/8*": [33, 33, 51, 51, 56, 88, 110, 110, 190, 260, 260, 427], "ζ = 3/2": [40, 40, 46, 46, 64, 83, 110, 110, 189, 261, 261, 428]}}, "density_of_states": {"bin_width_cm-1": 25, "percent_of_modes": [6, 11, 9, 8, 19, 6, 11, 3, 0, 0, 9, 2, 3, 2, 1, 6, 1, 0]}, "mean_frequency_cm-1": 153, "mean_frequency_by_element_cm-1": {"Sr": 128, "Au": 43, "N": 311}, "debye_temperature_of_the_mean_frequency_K": 293, "widest_gap_cm-1": 56, "branch_groups": [{"branches": 9, "range_cm-1": [0, 194], "kinetic_energy_percent": {"Sr": 65, "Au": 33}}, {"branches": 3, "range_cm-1": [250, 428], "kinetic_energy_percent": {"N": 96}}], "zero_point_energy_meV_per_atom": 28.4, "vibrational_free_energy_meV_per_atom": {"50 K": 26, "100 K": 19, "200 K": -7, "298 K": -45, "600 K": -202, "1000 K": -470}, "vibrational_entropy_J_per_K_mol_atoms": {"50 K": 8.8, "100 K": 18.3, "200 K": 31.9, "298 K": 41.0, "600 K": 57.9, "1000 K": 70.5}, "isochoric_heat_capacity_J_per_K_mol_atoms": {"50 K": 10.5, "100 K": 17.0, "200 K": 21.9, "298 K": 23.4, "600 K": 24.5, "1000 K": 24.8}, "isochoric_specific_heat_at_298_K_J_per_g_K": 0.242, "mean_on_site_force_constant_N_per_m": {"Sr": 95, "Au": 29, "N": 84}, "rms_displacement_along_one_axis_at_298_K_Å": {"Sr": 0.113, "Au": 0.23, "N": 0.111}, "rms_displacement_along_one_axis_at_0_K_Å": {"Sr": 0.043, "Au": 0.052, "N": 0.066}, "rms_displacement_by_axis_at_298_K_Å": {"Sr": {"c": 0.135, "perpendicular to c": 0.1}, "Au": {"c": 0.109, "perpendicular to c": 0.27}, "N": {"c": 0.133, "perpendicular to c": 0.099}}}, "ground_state": {"method": "r²SCAN", "program": "dft", "energy_above_hull_meV_per_atom": 8, "magnetic_order": "none"}, "notes_on_the_results": {"notes": ["The zone's boundary is listed only where a wave doubles the cell. The softest mode there has 94% of its kinetic energy on Au, and moves the atoms mostly perpendicular to c. Au moves furthest.", "The remaining notes are on the crystal's structure and ground state.", "Another structure of this formula, a measured one (COD 1510242) in space group Cmcm, lies 5 meV per atom below the crystal.", "At its size, the gap in r²SCAN is typically 20 to 40% too narrow, by our tests, and can be under half the real one."]}, "run_times": {"this_property": ["r²SCAN single point, 7 runs (4 atoms, 800 k-points): 13 to 73 s each on 4 vCPUs (Intel Xeon), summing to 6.0 min.", "r²SCAN single point, 27 runs: from 12 s (8 atoms, 400 k-points) to 2.0 min (16 atoms, 200 k-points) on 16 vCPUs, summing to 14 min.", "r²SCAN DFPT permittivity and Born charges with their ground state (4 atoms, 400 k-points, 1,350-point k-mesh for the density and further k-points of its own for the field's response): 23 s on 16 vCPUs (Intel Xeon).", "phonopy, phonon spectrum and thermal properties from given force constants (4 atoms): 2 s on 4 vCPUs (Intel Xeon).", "phonopy, phonon density of states from given force constants (4 atoms): 1 s on 4 vCPUs (Intel Xeon).", "phonopy, phonon dispersion from given force constants (4 atoms): 2 s on 4 vCPUs (Intel Xeon).", "Together these used 4.3 vCPU-hours."]}}